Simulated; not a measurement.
{"formula": "Mg6CdZnO8", "space_group": "P4/mmm", "property": "point defect", "of": {"defect": "Mg on Zn's site"}, "method": {"name": "r²SCAN supercell at one k-point, searched from several starting structures in PBEsol, corrected for its size, and set against HSE06's band edges", "program": "VASP 6.6.1, with our DFT code for the band edges and the permittivity, and pydefect 0.10.1 for the correction"}, "notes": ["Charges from +2 to −2 were calculated, in a supercell of 80 atoms whose images lie 9.6 Å apart. There, at one mean-value k-point, away from Γ, VASP relaxed 13 defect structures with PBEsol, and then, with r²SCAN, the best at each charge that the defect held. A relaxation stops, often at its first step in the second functional, once it is predicted to gain under 4 meV more in the first or 8 meV in the second, and that gain is counted. One that runs out of steps may have up to 50 meV left. The size correction (after Kumagai and Oba) uses a static permittivity of 12.9 to 15.3 by axis.", "An electron that might trap itself beside it wasn't sought. Only the nearest neighbours are listed, so longer bonds may be left out. HSE06 often makes so wide a gap too narrow, by a few tenths of an eV or, in the widest, by over 2 eV, so levels may lie further from one edge or both than is given, and one just inside the true gap may be missed. The edges' error also passes into the formation energies of charged states, and of those with a shallow or localised carrier.", "The remaining notes are on the crystal's structure and ground state.", "The gap of an oxide of Zn, Cd, In or tetravalent Sn in r²SCAN is often half the real one."], "caution": "Some of these results are doubtful; see the notes after them.", "values": {"host_band_gap_eV": 2.96, "stable_charges": [0], "transition_levels": [], "formation_energy_with_fermi_level_at_valence_band_top_eV": {"0": -0.29}, "formation_energy_with_fermi_level_in_mid_gap_eV": -0.29, "growth_for_these_energies": {"favours_the_defect": "most", "chemical_potentials_from_elements_at_0_K_eV": {"Mg": -3.43, "Zn": -0.76}, "in_equilibrium_with": ["the phases into which the crystal would decompose, in its place", "solid MgO from the Materials Project", "solid ZnO from the Materials Project"]}}, "structure": {"cell": {"a": 4.32, "c": 8.57}, "sites": [["Mg", "1a", 0, 0, 0], ["Mg", "1b", 0, 0, 0.5], ["Mg", "4i", 0, 0.5, 0.2565], ["Cd", "1c", 0.5, 0.5, 0], ["Zn", "1d", 0.5, 0.5, 0.5], ["O", "2e", 0, 0.5, 0.5], ["O", "2f", 0, 0.5, 0], ["O", "2g", 0, 0, 0.25], ["O", "2h", 0.5, 0.5, 0.2651]], "relaxed_in": "r²SCAN", "starting_structure": "a calculated one from the Materials Project"}, "ground_state": {"method": "r²SCAN", "program": "our DFT code", "energy_above_hull_meV_per_atom": 79, "magnetic_order": "none"}, "notes_on_the_results": {"notes": ["Its formation energy is below zero at every Fermi level, so either the crystal takes up this defect in bulk, or a competing phase that would limit it isn't listed.", "Aligned by the mean electrostatic potential, HSE06's valence-band top lies 0.78 eV below r²SCAN's, and its conduction-band bottom 0.14 eV above r²SCAN's, whose gap is 2.04 eV with the supercell's settings. Unless it is said below, a deep level stays put while those edges move, so its depth changes by that edge's shift.", "The defect is neutral at every Fermi level, with no level in the gap.", "At a charge of 0, it has 6 O at 2.00 to 2.12 Å, where Zn had 6 O at 2.01 to 2.16 Å.", "These energies put the crystal 79 meV per atom above its competing phases of other formulas, so it is taken as level with them, which narrows the chemical potentials' range or fixes them.", "O₂ is taken as no richer than at 1000 K and 1 bar, and all else is at 0 K. No growth is in equilibrium with so unstable a crystal. Its own atoms' chemical potentials are on average 0.08 eV higher than those that are used, and one element's may be many times that, which would shift the formation energies, but not the levels.", "Another form of this crystal is 1 meV per atom lower, so this one may be unstable to a distortion that this supercell can't hold."], "on_the_method": {"known_error": "This sort of defect wasn't checked systematically, but donors' levels deeper than 0.1 eV were 0.4 eV from measured ones on average, and anion vacancies' 0.6 eV; formation energies were 0.5 eV off for Schottky and Frenkel pairs, nearly all in halides, and a like calculation of neutral oxygen vacancies was 0.8 eV off."}}, "run_times": {"this_property": ["Our DFT code, r²SCAN single point (16 atoms, 64 k-points): 8 s on 4 vCPUs (Intel Xeon).", "Our DFT code, HSE06 single point (16 atoms, 64 k-points): 21 s on 16 vCPUs (Intel Xeon).", "Our DFT code, r²SCAN single point with band energies (16 atoms, 128 k-points, bands at 4 k-points): 10 s on 4 vCPUs (Intel Xeon).", "Our DFT code, r²SCAN DFPT Γ-point phonons, permittivity and Born charges with their ground state (16 atoms, 64 k-points, further k-points of its own for the field's response): 37 s on 16 vCPUs (AMD EPYC).", "pydefect, finite-size charge corrections, 14 runs: 2 to 4 s each on 4 vCPUs (AMD EPYC), summing to 40 s.", "Its runs, timed or not, include those on the perfect crystal, and any on an element, but not those behind its hull of competing phases."]}}